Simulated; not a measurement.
{"formula": "Ru2AuGa3", "space_group": "P4/mmm", "property": "plasma frequency and Fermi velocity", "method": {"name": "r²SCAN", "program": "The DFT code and BoltzTraP2 26.3.1", "known_error": "In our tests on 28 metals, its plasma frequencies missed the measured ones by 13% in the median and were mostly too high, most of all in the magnets Fe and FeSn, at 1.7 and 2.6 times the measured."}, "notes": ["BoltzTraP2 interpolated the bands from 3795 irreducible k-points. The sums over the Fermi surface are at 300 K, without spin–orbit coupling. The plasma frequency is Drude's, unscreened. All electrons are taken to have one mean free path λ, which isn't calculated. Correlations that make electrons heavier are left out."], "values": {"plasma_frequency_eV": 5.09, "rms_fermi_velocity_1e5_m_per_s": 7.48, "resistivity_times_mean_free_path_1e-16_ohm_m2": 14.9, "lowest_plasma_frequency_eV": 4.02, "highest_plasma_frequency_eV": 5.55, "resistivity_times_mean_free_path_along_best_axis_1e-16_ohm_m2": 12.4, "resistivity_times_mean_free_path_along_worst_axis_1e-16_ohm_m2": 24.4}, "structure": {"cell": {"a": 3.111, "c": 8.934}, "sites": [["Ru", "2g", 0, 0, 0.3322], ["Au", "1a", 0, 0, 0], ["Ga", "1d", 0.5, 0.5, 0.5], ["Ga", "2h", 0.5, 0.5, 0.1906]], "relaxed_in": "r²SCAN", "starting_structure": "a calculated one from the Alexandria database"}, "ground_state": {"method": "r²SCAN", "program": "dft", "energy_above_hull_meV_per_atom": 58, "magnetic_order": "none"}, "notes_on_the_results": {"notes": ["The plasma frequency is 5.55 eV in the ab plane and 4.02 along c, with a root mean square of 5.09. On their own k-mesh, these sums have 0.26 states per eV and atom at the Fermi level.", "The resistivity times λ is 12.4 × 10⁻¹⁶ Ω m² in the ab plane and 24.4 along c, with a harmonic mean of 14.9."]}, "run_times": {"this_property": ["r²SCAN single point with band energies, 6 runs (6 atoms, 486 k-points): from 13 s (bands at 98 k-points) to 24 s (bands at 320 k-points) on 4 vCPUs (AMD EPYC), summing to 1.9 min.", "r²SCAN single point with band energies, 4 runs (6 atoms, 486 k-points): from 8 s (bands at 528 k-points) to 16 s (bands at 1,898 k-points) on 16 vCPUs (AMD EPYC), summing to 51 s.", "BoltzTraP2, band interpolation and Boltzmann transport, 4 runs (6 atoms, 4 bands): from 17 s (98 irreducible k-points) to 35 s (1,397 irreducible k-points) on 4 vCPUs (Intel Xeon), summing to 90 s.", "BoltzTraP2, band interpolation and Boltzmann transport (6 atoms, 4 bands, 3,795 irreducible k-points): 80 s on 32 vCPUs (AMD EPYC).", "Together these used 70 vCPU-minutes."]}}